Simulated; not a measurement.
{"formula": "Lu3B5O12", "space_group": "Pmna", "property": "point defect", "of": {"defect": "Pr on Lu's site", "site": ["Lu", "4e", 0.1322, 0, 0]}, "method": {"name": "r²SCAN supercell at one k-point, searched from several starting structures in PBEsol, relaxed in VASP, given its energies by single points in our DFT code, corrected for its size, and set against HSE06's band edges, with the 4f electrons of Pr held in the core, as many as Pr³⁺ has", "program": "VASP 6.6.1 for the supercells' structures, with our DFT code for their energies, our DFT code for the band edges and the permittivity, and pydefect 0.10.1 for the correction", "known_error": "This sort of defect wasn't checked systematically, but donors' levels deeper than 0.1 eV were 0.4 eV from measured ones on average, and anion vacancies' 0.6 eV; any level at which the 4f shell of Pr gains or loses an electron is missing, and so is any charge that needs one; formation energies were 0.5 eV off for Schottky and Frenkel pairs, nearly all in halides, and a like calculation of neutral oxygen vacancies was 0.8 eV off. All those tests but the oxygen vacancies' had VASP's energies for the supercells, and not our DFT code's. The cells weren't relaxed again in our DFT code, which would usually change the energies only slightly."}, "notes": ["The competing phases have Pr only as trivalent, so a real phase with another valence could raise the defect's least cost.", "The 4f electrons of Pr are held in the core, so any band edge, level or trapping that they would bring is left out.", "O₂ is taken as no richer than at 1000 K and 1 bar, and all else is at 0 K.", "An electron that might trap itself beside it wasn't sought. Only the nearest neighbours are listed, so longer bonds may be left out. HSE06 often makes so wide a gap too narrow, by a few tenths of an eV or, in the widest, by over 2 eV, so levels may lie further from one edge or both than is given, and one just inside the true gap may be missed. The edges' error also passes into the formation energies of charged states, and of those with a shallow or localised carrier.", "The remaining notes are on the crystal's structure and ground state.", "The measured crystal that matches it was made under high pressure, and may be only metastable at normal pressure.", "The gap in r²SCAN is typically 20 to 30% too narrow, by our tests."], "caution": "Some of these results are doubtful; see the notes after them.", "structure": {"cell": {"a": 12.728, "b": 4.573, "c": 12.424}, "sites": [["Lu", "4e", 0.1322, 0, 0], ["Lu", "8i", 0.1354, 0.0028, 0.3064], ["B", "4f", 0.3384, 0.5, 0], ["B", "4h", 0, 0.4575, 0.3736], ["B", "4h", 0, 0.4628, 0.1492], ["B", "8i", 0.2019, 0.4677, 0.8491], ["O", "4g", 0.25, 0.66, 0.25], ["O", "4h", 0, 0.2394, 0.6398], ["O", "4h", 0, 0.242, 0.0697], ["O", "4h", 0, 0.3043, 0.2613], ["O", "8i", 0.0949, 0.3396, 0.855], ["O", "8i", 0.0959, 0.335, 0.4257], ["O", "8i", 0.2041, 0.2215, 0.1517], ["O", "8i", 0.2331, 0.3087, 0.5644]], "relaxed_in": "r²SCAN", "starting_structure": "a measured one from the Crystallography Open Database"}, "values": {"host_band_gap_eV": 7.17, "stable_charges": [0], "further_charges_may_be_stable": true, "transition_levels": [], "formation_energy_with_fermi_level_at_valence_band_top_eV": {"0": 0.88}, "formation_energy_with_fermi_level_in_mid_gap_eV": 0.88, "growth_for_these_energies": {"favours_the_defect": "most", "chemical_potentials_from_elements_at_0_K_eV": {"Pr": -8.44, "Lu": -8.53}, "in_equilibrium_with": ["solid LuBO₃ (structure by analogy)", "solid PrB₅O₉ (structure by analogy)"]}}, "ground_state": {"method": "r²SCAN", "program": "our DFT code", "energy_above_hull_meV_per_atom": 0, "magnetic_order": "none"}, "notes_on_the_results": {"notes": ["Charges from +2 to −2 were calculated, in a supercell of 160 atoms whose images lie 9.1 Å apart. There, at one mean-value k-point, away from Γ, VASP relaxed 17 defect structures with PBEsol, and then, with r²SCAN, the best at each charge that the defect held. A relaxation stops, often at its first step in the second functional, once it is predicted to gain under 4 meV more in the first or 8 meV in the second, and that gain is counted. One that runs out of steps may have up to 50 meV left. The size correction (after Kumagai and Oba) uses a static permittivity of 9.6 to 10.1 by axis. Of two sites it is on the one that is lowest at a charge of 0, by 0.14 eV in PBEsol. Its other charges were started only there, and on another site its levels may differ.", "Aligned by the mean electrostatic potential, HSE06's valence-band top lies 0.87 eV below r²SCAN's, and its conduction-band bottom 0.42 eV above r²SCAN's, whose gap is 5.88 eV with the supercell's settings. Unless it is said below, a deep level stays put while those edges move, so its depth changes by that edge's shift.", "The formation energies and levels are from single points in our DFT code with r²SCAN, at the same k-point, on the structures that VASP relaxed: the perfect cell's and the defect's at charges of +2, 0 and −1, and also as the trapped hole distorts it. The elements' energies are our DFT code's too, as the chemical potentials are. The structures, the spins, the orbitals that decide which states count and the relaxation that follows a capture are VASP's. So are r²SCAN's own gap and band edges above, and the energy by which the perfect crystal traps a carrier, which therefore compares only roughly with the energies here. Our DFT code holds the 4f electrons of Pr in the core too, with an f projector that was set by agreement with VASP.", "At a charge of 0, it has 8 O at 2.29 to 2.51 Å, where Lu had 8 O at 2.19 to 2.43 Å. At a charge of −1, with one unpaired electron and 48% of the atoms' spin on one Pr, it has 8 O at 2.34 to 2.54 Å, where Lu had 8 O at 2.19 to 2.43 Å. At a charge of +1 the defect has the localised hole. 65% of its orbital is on one O, with 17% on another O nearby. The first O's bond to B, of 1.41 Å, lengthens by 0.08 Å, and its 2 bonds to Lu, of 2.19 Å, lengthen by 0.14 Å. The O moves 0.20 Å out of the plane of those three.", "The following capture's numbers are only for information, and aren't settled, since the energy of one of its two charges isn't. At a charge of +1 the defect can capture an electron from the conduction-band bottom, which frees 6.22 eV. The atoms then move, by 2.4 amu^½ Å in mass-weighted distance, and give 1.21 eV to phonons, so the emission peaks at 5.01 eV. Of that relaxation, 0.27 eV is the correction for the cell's size, mostly for the ions' polarisation beyond it. The motion and its forces are only those within the cell. By the forces that set off that motion, the phonons' mean energy is 84 meV, and so the Huang–Rhys factor is 14. That makes the band 0.75 eV wide at half its height in the cold, and 0.78 eV at 300 K. The two states' parabolas cross 5.2 eV up, which is the classical barrier to capture without light. Any error in HSE06's gap passes into these energies.", "The energy at a charge of −1 turns on whether one of its orbitals shifts with a band edge from r²SCAN to HSE06, so neither that nor its levels are settled. A hole traps itself beside it by 0.97 eV, and in the perfect crystal by 0.96 eV, both by VASP, so the defect hardly binds it, and the energy and levels at a charge of +1 aren't counted. Whether a charge more negative than 0 is stable isn't known, since that turns on an energy that this method can't give.", "These numbers aren't settled, and are only for information. With the Fermi level at the valence-band top, the formation energy came out at 1.56 eV at a charge of +2, −0.07 eV at +1 and 7.75 eV at −1. A localised carrier's energy is from an orbital of the distorted cell without it, and moves with its band edge from r²SCAN to HSE06. Counted from the valence-band top, the runs put the level (+1/0) at 0.95 eV and the level (0/−1) at 6.87 eV."]}, "run_times": {"this_property": ["Our DFT code, r²SCAN single point (80 atoms, 12 k-points): 9 s on 16 vCPUs (AMD EPYC).", "Our DFT code, HSE06 single point with band energies (80 atoms, 8 k-points, bands at 2 k-points): 5.3 min on 32 vCPUs (Intel Xeon).", "Our DFT code, r²SCAN single point with band energies (80 atoms, 32 k-points, bands at 4 k-points): 22 s on 16 vCPUs (AMD EPYC).", "Our DFT code, r²SCAN DFPT Γ-point phonons, permittivity and Born charges with their ground state (80 atoms, 12 k-points, further k-points of its own for the field's response): 4.2 min on 16 vCPUs (AMD EPYC).", "pydefect, finite-size charge corrections, 25 runs: 2 to 15 s each on 4 vCPUs, summing to 1.9 min.", "Our DFT code, r²SCAN single point, 4 runs (160 atoms, 1 k-point): from 18 s to 36 s (spin-polarised, charged cell) on 16 vCPUs (Intel Xeon), summing to 93 s.", "Our DFT code, r²SCAN single point (160 atoms, 1 k-point): 2.9 min on 4 vCPUs (Intel Xeon).", "Our DFT code, r²SCAN single point with band energies (80 atoms, 32 k-points, bands at 12 k-points): 5.2 min on 4 vCPUs (Intel Xeon).", "Its runs, timed or not, include those on the perfect crystal, and any on an element, but not those behind its hull of competing phases."]}}